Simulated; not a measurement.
{"formula": "RbBe2UCl8", "space_group": "R-3", "property": "refractive index and optical absorption", "method": {"name": "r²SCAN+U by independent particles, moved to HSE06's gap, without excitons, local fields, phonons or spin–orbit coupling", "program": "dft", "known_error": "We have no test on magnets, and in our tests on 54 other crystals with direct gaps over 1.2 eV, it missed the refractive index measured below the gap by 3% on average."}, "notes": ["In a magnet one shift for all transitions is crude, and those within an ion's own shell, which colour many such crystals, are missing. With uranium, spin–orbit coupling could lower the edge by anything from almost nothing to about 1.2 eV, and no value from this spectrum is corrected for that. If p, d or f levels of uranium form a band edge, spin–orbit coupling mixes them, which can brighten a weak or forbidden transition, though not one that parity forbids. r²SCAN+U misplaces the f levels of uranium, so the transitions from or to them are unreliable.", "Spin–orbit coupling, which is left out, splits a partly filled f shell, and may change the gap and this spectrum markedly.", "The onsets share the error of HSE06's gap. We have no test on such magnets, and in our tests on four magnetic dioxides of actinides HSE06 missed the measured gap by 0.3 eV on average.", "Coordinates of k are in the reciprocal axes of the conventional cell.", "The remaining notes are on the crystal's structure and ground state.", "The ground state's moments on uranium are the spins alone, without the orbital moments that spin–orbit coupling brings. The real moments on uranium, and their order, may be quite different, or they may vanish.", "In our tests on UO₂, CeO₂ and CeF₃, the gap in r²SCAN+U was about 1 to 3 eV too narrow (against the measured gaps in Chen and Kaltsoyannis, J. Phys. Chem. C 126, 11426, 2022; Lukens et al., Chemical Science, 2023; and Itoh et al., Journal of Luminescence, 2009).", "With spin–orbit coupling a gap in r²SCAN+U is usually too narrow, so it needn't be nearer the real one than the gap without.", "r²SCAN+U can choose the wrong magnetic order, or give one to a crystal that really has none."], "caution": "The crystal's structure or ground state is in some doubt; see the notes after the results.", "values": {"refractive_index_at_long_wavelengths": 1.73, "electronic_permittivity": 2.98, "refractive_index_at_589_nm": 1.76, "refractive_index_at_589_nm_by_polarisation": {"across c": 1.75, "along c": 1.77}, "birefringence_at_long_wavelengths": 0.01, "birefringence_at_589_nm": 0.012, "abbe_number": 28, "onset_of_direct_absorption_at_1_per_μm_eV": 3.49, "onset_above_band_gap_eV": 0.03, "onset_of_direct_absorption_at_10_per_μm_eV": 3.71, "direct_absorption_at_589_nm_per_μm": 0, "efficiency_of_an_ideal_solar_cell_0.5_μm_thick_by_direct_absorption_percent": 1.3}, "structure": {"cell": {"a": 6.259, "c": 27.881}, "sites": [["Rb", "3a", 0, 0, 0], ["Be", "6c", 0, 0, 0.2532], ["U", "3b", 0, 0, 0.5], ["Cl", "6c", 0, 0, 0.3224], ["Cl", "18f", 0.0171, 0.3163, 0.774]], "relaxed_in": "r²SCAN+U (U = 1 eV on uranium)", "starting_structure": "a calculated one from the Alexandria database"}, "ground_state": {"method": "r²SCAN+U", "program": "dft", "energy_above_hull_meV_per_atom": 48, "magnetic_order": "ferromagnetic", "kind_of_order_is_decided_in_this_method": false}, "notes_on_the_results": {"notes": ["Every transition is moved up by 0.79 eV, which makes the least direct gap 3.46 eV, as in HSE06. That is also its band gap.", "The transition across r²SCAN+U's least direct gap, at the zone-boundary point k = (0.5, 0, 0.5), is forbidden or nearly so: its Kane energy 2|p|²/m is under 0.01 eV. No transition at that point up to 3.0 eV higher has a mean Kane energy of 1 eV.", "The polarisations' onsets lie close together: their spread, from where one reaches 1 per μm to where all do, is 0.03 eV.", "Up to 10 eV, the mean ε₂, smoothed by 0.1 eV, has peaks of 0.82 at 3.7 eV and 3.8 at 9.5 eV.", "The remaining notes are on the crystal's structure and ground state.", "The magnetic order is undecided, since the lowest states are too close to rank with confidence."]}, "run_times": {"this_property": ["HSE06 single point with band energies, 2 runs (12 atoms, 25 k-points, bands at 3 k-points, spin-polarised): 2.5 to 4.7 min each on 16 vCPUs (Intel Xeon).", "PBEsol+U single point, 4 runs (12 atoms, 16 k-points, spin-polarised): 11 s to 2.9 min each on 4 vCPUs (Intel Xeon), summing to 7.0 min.", "PBEsol+U search for the lowest filling of the orbitals (12 atoms, 16 k-points, spin-polarised, light settings): 5.4 min on 4 vCPUs (Intel Xeon).", "r²SCAN+U single point with independent-particle optics, 2 runs (12 atoms, 196 k-points, spin-polarised): 23 s (1 k-point for the optics, 37 empty bands) and 3.1 min (70 empty bands, k·p interpolation between the k-points) on 16 vCPUs (AMD EPYC).", "Together these used 3.7 vCPU-hours."]}}